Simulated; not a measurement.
{"formula": "FeCo3", "space_group": "Fm-3m", "property": "surface energy and work function", "of": {"face": "(1 1 1)", "terminations": ["Fe, with Co at 0.81 Å beneath it as cut", "Co, with Co at 0.81 Å and Co at 1.63 Å beneath it as cut"]}, "method": {"name": "r²SCAN on a slab", "program": "dft", "known_error": "In our r²SCAN tests on four faces of Fe and Ni, work functions were 0.25 to 1.0 eV too low, and Fe's mean surface energy matched measurement; other magnets' are untested."}, "notes": ["The slab was started in the crystal's magnetic order, and no other was tried at the face.", "The surface stress is rough: in our test on one face of a metal, it went from 0.8 to 1.9 N/m with the mesh and the thickness.", "The moments are sizes, for each element's outermost atoms, however deep those lie. Each is within a sphere whose radius is about 0.4 of its atom's shortest bond, so a change in that bond at the face changes the value by that alone.", "The cut breaks 50.9 Fe–Co (2.44 to 2.82 Å) and 36.4 Co–Co (2.44 to 2.82 Å) bonds per nm², for the two new faces together.", "The slab's two sides differ, so its energy and stress are their means, and any pair of numbers is in the order of the terminations.", "The slab is bare and stoichiometric. A learned potential (PET-OMat) chose its cut and starting positions, from which r²SCAN relaxed it, with its middle held. A reconstruction may have been missed, and no other thickness was tried.", "The remaining notes are on the crystal's structure and ground state.", "r²SCAN puts the magnetic metals Cr, Fe and Co too low in energy beside many of their compounds, so one that has been made can seem unstable, most of all where that element is among its competing phases.", "r²SCAN can give a metal moments that are too large, or that the real one lacks, and can choose the wrong order."], "structure": {"cell": {"a": 5.634}, "sites": [["Fe", "4a", 0, 0, 0], ["Co", "4b", 0.5, 0.5, 0.5], ["Co", "8c", 0.25, 0.25, 0.25]], "relaxed_in": "r²SCAN", "starting_structure": "an ordered model of a disordered alloy, made by putting other elements into a structure from the Materials Project or the Crystallography Open Database and relaxing it with the learned potential PET-OMat", "slab": {"atoms": 16, "thickness_A": 13.0, "surface_cell": {"a": 3.98, "b": 3.98, "gamma": 120.0}}}, "values": {"mean_surface_energy_J_per_m2": 2.63, "work_function_eV": [3.97, 4.34], "mean_tensile_surface_stress_averaged_over_directions_N_per_m": 2.1, "outer_atoms_move_out_from_slab_middle_A": [{"Fe": -0.15}, {"Co": -0.16}], "moment_within_spheres_of_topmost_atoms_μB": [{"Fe": 3.16, "Co": 1.96}, {"Fe": 2.97, "Co": 2.16}], "their_moment_within_spheres_in_the_crystal_μB": [{"Fe": 2.94, "Co": 2.01}, {"Fe": 2.94, "Co": 2.01}]}, "ground_state": {"method": "r²SCAN", "program": "dft", "energy_above_hull_meV_per_atom": 29, "magnetic_order": "ferromagnetic"}, "notes_on_the_results": {"notes": ["Another cut of this face gives 2.74 J/m²."]}, "run_times": {"this_property": ["The learned potential PET-OMat, first guess at the structure, which DFT may not use (4 atoms): 7 s on 4 vCPUs (Intel Xeon).", "The learned potential PET-OMat, screening and relaxations of candidate slabs, 3 runs (at most 96 atoms): from 23 s (1 face) to 46 s (7 faces) on 16 vCPUs, summing to 99 s.", "r²SCAN relaxation in a fixed cell, 4 runs (spin-polarised, cell with vacuum): from 33 s (16 atoms, 100 k-points, 5 steps) to 1.8 min (32 atoms, 60 k-points, 5 steps) on 16 vCPUs (AMD EPYC), summing to 3.9 min.", "r²SCAN single point, 5 runs (spin-polarised): from 26 s (16 atoms, 196 k-points, cell with vacuum) to 96 s (32 atoms, 112 k-points, cell with vacuum) on 16 vCPUs (AMD EPYC), summing to 4.9 min.", "r²SCAN single point, 3 runs (4 atoms, spin-polarised): from 43 s (3,920 k-points) to 86 s (4,620 k-points) on 4 vCPUs (AMD EPYC), summing to 3.0 min.", "Together these used 3.0 vCPU-hours.", "These runs were for 4 cuts of its faces together."]}}